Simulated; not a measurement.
{"formula": "Sr2Zn2O2TeS", "space_group": "P3m1", "property": "second-order optical susceptibility", "method": {"name": "r²SCAN perturbation theory to third order, for the electrons at low frequency with the ions held", "program": "The DFT code, with our own scripts for the figures over directions", "known_error": "In our tests on CdTe, ZnGeP₂, GaAs and ZnO, whose gaps in r²SCAN are under 1.5 eV, the largest entries were 1.2, 1.2, 1.35 and 3.2 times those measured with infrared light (ZnO's by Zu et al., arXiv:2304.14532), and a smaller entry was far rougher."}, "notes": ["The response has local fields but no excitons, and keeps r²SCAN's own gap, which is about 1.1 eV on its k-mesh, though a mesh can miss the band edges.", "d is half of χ⁽²⁾, in Voigt's notation with x along a and z along c. Symmetry, and Kleinman's at low frequency, gives the entries that aren't listed, and all change sign in the inverted crystal.", "A powder's d is Kurtz and Perry's root mean square over orientations, which ignores phase matching. The largest d is a size, without its sign.", "Miller's ratio is the powder's d over the cube of the mean linear susceptibility.", "r²SCAN can make the gap of an oxide of Zn far too narrow and the electrons' response too large, as in our tests it made ZnO's d₃₃ three times what Zu et al. (arXiv:2304.14532) measured.", "The values leave out spin–orbit coupling.", "The remaining notes are on the crystal's structure and ground state.", "The gap of an oxide of Zn, Cd, In or tetravalent Sn in r²SCAN is often half the real one.", "With spin–orbit coupling a gap in r²SCAN is usually too narrow, so it needn't be nearer the real one than the gap without."], "values": {"powder_d_pm_per_V": 4.21, "largest_d_with_pump_and_harmonic_polarised_alike_pm_per_V": 5.61, "light_polarised_for_that_d": "at θ = 52° from z and φ = −30° from x", "d_pm_per_V": {"d33": 4.3, "d31": 2.89, "d22": 2.63}, "refractive_indices_for_light_polarised": {"across c": 2.316, "along c": 2.057}, "miller_ratio_pm_per_V": 0.067}, "structure": {"cell": {"a": 4.063, "c": 11.906}, "sites": [["Sr", "1a", 0, 0, 0], ["Sr", "1b", "1/3", "2/3", 0.4688], ["Zn", "1c", "2/3", "1/3", 0.2556], ["Zn", "1c", "2/3", "1/3", 0.7865], ["O", "1c", "2/3", "1/3", 0.4139], ["O", "1c", "2/3", "1/3", 0.9453], ["Te", "1a", 0, 0, 0.6895], ["S", "1b", "1/3", "2/3", 0.1912]], "relaxed_in": "r²SCAN", "starting_structure": "a calculated one from the Open Quantum Materials Database"}, "ground_state": {"method": "r²SCAN", "program": "dft", "energy_above_hull_meV_per_atom": 26, "magnetic_order": "none"}, "run_times": {"this_property": ["r²SCAN DFPT Raman tensors and χ⁽²⁾ with their ground state (8 atoms, 72 k-points, 576-point k-mesh for the density and further k-points of its own for the field's response): 4.7 min on 16 vCPUs (AMD EPYC)."]}}